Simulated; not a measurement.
{"formula": "HfFeRuSn", "space_group": "F-43m", "property": "band gap and magnetic moments under pressure", "method": {"name": "r²SCAN, from cells of slightly less and more volume with the shape and atoms relaxed, at 0 K", "program": "dft", "known_error": "In our tests of r²SCAN on nine mostly stiff crystals without moments, the gap's dE/d ln V was on average 1.0 eV from the measured one and its dE/dP 7 meV per GPa, though a soft crystal's error per GPa can be many times that, and those tests say nothing of a magnet's slopes."}, "notes": ["The remaining notes are on the crystal's structure and ground state.", "r²SCAN puts the magnetic metals Cr, Fe and Co too low in energy beside many of their compounds, so one that has been made can seem unstable, most of all where that element is among its competing phases. r²SCAN puts grey tin, the reference for Sn, about 0.1 eV per atom too far below white tin, the metal (against the real difference in Mehl et al., arXiv:2010.07168). So a metal's formation energy can be about 0.1 eV too high for each Sn atom, as our fit to measured intermetallics also finds, with a wide scatter. That changes its energy above the hull only where elemental Sn is a competing phase.", "r²SCAN can choose the wrong magnetic order, or give one to a crystal that really has none."], "caution": "Some of these results are doubtful; see the notes after them.", "structure": {"cell": {"a": 6.318}, "sites": [["Hf", "4a", 0, 0, 0], ["Fe", "4c", 0.25, 0.25, 0.25], ["Ru", "4d", 0.75, 0.75, 0.75], ["Sn", "4b", 0.5, 0.5, 0.5]], "relaxed_in": "r²SCAN", "starting_structure": "a calculated one from the Open Quantum Materials Database"}, "values": {"gap_slope_with_pressure_meV_per_GPa": null, "gap_slope_with_log_volume_eV": null, "least_direct_gap_slope_with_log_volume_eV": null, "log_moment_slope_with_log_volume": 6.99, "hydrostatic_bulk_modulus_GPa": 175}, "ground_state": {"method": "r²SCAN", "program": "dft", "energy_above_hull_meV_per_atom": 101, "band_gap_eV": 0.08, "band_gap_with_spin_orbit_eV": 0.0, "magnetic_order": "antiferromagnetic"}, "notes_on_the_results": {"notes": ["With 1% less and more volume (steps of 0.01 in ln V), and the shape and atoms relaxed, in the same magnetic order, the pressure changes by +1.80 and −1.71 GPa, which is a bulk modulus of 175 GPa.", "The r²SCAN gap falls under 0.05 eV, which counts as none, when stretched, so no slope is given. From the squeezed cell to the stretched one, the conduction bands begin 0.111, 0.075 and 0.042 eV above the top of the valence bands.", "The integral of the spin density's size, which is 0.35 μB per atom, changes by −7.08% when squeezed and by +6.90% when stretched, so d ln m/d ln V is 6.99.", "Spin–orbit coupling closes the gap in r²SCAN, so these values, which leave it out, may be far off.", "The remaining notes are on the crystal's structure and ground state.", "Calculated moments can open a gap as narrow as this crystal's in one that is really a metal, as r²SCAN's do in TaSe₂, though a real gap may also be wider."]}, "run_times": {"this_property": ["r²SCAN relaxation in a fixed cell, 5 runs (8 atoms, 864 k-points, spin-polarised): from 20 s (1 step) to 30 s (3 steps) on 16 vCPUs (AMD EPYC), summing to 2.0 min.", "r²SCAN single point with band energies, 3 runs (8 atoms, 864 k-points, spin-polarised): from 22 s (bands at 99 k-points) to 28 s (bands at 181 k-points) on 16 vCPUs (AMD EPYC), summing to 76 s.", "Together these used 53 vCPU-minutes."]}}